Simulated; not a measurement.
{"formula": "NiAu2F8", "space_group": "C2", "property": "refractive index and optical absorption", "method": {"name": "r²SCAN+U+rVV10 by independent particles, moved to HSE06's gap, without excitons, local fields, phonons or spin–orbit coupling", "program": "dft", "known_error": "We have no test on magnets, and in our tests on 54 other crystals with direct gaps over 1.2 eV, it missed the refractive index measured below the gap by 3% on average."}, "notes": ["In a magnet one shift for all transitions is crude, and those within an ion's own shell, which colour many such crystals, are missing. Local fields would lower the index and the absorption most for light polarised perpendicular to its layers. In our tests on four layered semiconductors, that index less the one within the layers was 0.2 to 0.6 too high, so a large birefringence may be half the real one, and a small one many times too small or of the wrong sign. If p, d or f levels of Au form a band edge, spin–orbit coupling mixes them, which can brighten a weak or forbidden transition, though not one that parity forbids, and can shrink the spread between polarisations.", "Spin–orbit coupling, which is left out, narrows the band gap by an estimated 0.19 eV, and may move the onsets by as much.", "The onsets share the error of HSE06's gap. In our tests on 44 magnetic insulators of 3d metals, HSE06 missed the measured gap, mostly an edge of absorption, by 0.7 eV on average, and was usually too wide.", "The remaining notes are on the crystal's structure and ground state.", "In our tests on five chlorides and bromides, the gap in r²SCAN with a U was up to 1.5 eV too narrow. We have tested no fluoride, whose gap may be several eV too narrow.", "With spin–orbit coupling a gap in r²SCAN+U+rVV10 is usually too narrow, so it needn't be nearer the real one than the gap without.", "r²SCAN+U+rVV10 can choose the wrong magnetic order, or give one to a crystal that really has none."], "structure": {"cell": {"a": 11.191, "b": 5.324, "c": 5.1, "beta": 92.6}, "sites": [["Ni", "2a", 0, 0, 0], ["Au", "4c", 0.1894, 0.4461, 0.7652], ["F", "4c", 0.0408, 0.2647, 0.7454], ["F", "4c", 0.0924, 0.7566, 0.7872], ["F", "4c", 0.1559, 0.1103, 0.2077], ["F", "4c", 0.221, 0.6434, 0.2714]], "relaxed_in": "r²SCAN+U+rVV10 (U = 2.4 eV on Ni)", "starting_structure": "a calculated one from the Alexandria database"}, "values": {"refractive_index_at_long_wavelengths": 1.74, "electronic_permittivity": 3.01, "refractive_index_at_589_nm": 1.77, "refractive_index_at_589_nm_by_polarisation": {"perpendicular to the ab plane": 1.56, "along b": 1.85, "along a": 1.89}, "birefringence_at_long_wavelengths": 0.294, "birefringence_at_589_nm": 0.324, "abbe_number": 28, "onset_of_direct_absorption_at_1_per_μm_eV": 4.02, "onset_above_band_gap_eV": 0.11, "onset_of_direct_absorption_at_10_per_μm_eV": 4.64, "direct_absorption_at_589_nm_per_μm": 0, "efficiency_of_an_ideal_solar_cell_0.5_μm_thick_by_direct_absorption_percent": 0.0}, "ground_state": {"method": "r²SCAN+U+rVV10", "program": "dft", "energy_above_hull_meV_per_atom": 48, "magnetic_order": "antiferromagnetic"}, "notes_on_the_results": {"notes": ["Every transition is moved up by 1.58 eV, which makes the least direct gap 3.99 eV, as in HSE06. The band gap in HSE06 is 3.91 eV, and without phonons nothing is absorbed between the two.", "The transition across r²SCAN+U+rVV10's least direct gap is weak: its Kane energy 2|p|²/m is 0.06 eV, as a mean over polarisations. That is summed over the 2 transitions within about 0.03 eV of the lowest. No transition at that point up to 3.0 eV higher has a mean Kane energy of 1 eV.", "Some polarisation reaches 1 per μm at 3.99 eV, and at 4.10 eV all of them do, a spread of 0.11 eV. The first polarisation lies at 5° from c and the last along b, 90° apart.", "Up to 11 eV, the mean ε₂, smoothed by 0.1 eV, has peaks of 2.3 at 6.1 eV and 3.9 at 7.8 eV.", "The remaining notes are on the crystal's structure and ground state.", "The crystal lies 48 meV per atom above another structure of this formula, a measured one (COD 1510404) in space group P2_1/c."]}, "run_times": {"this_property": ["HSE06 single point with band energies (22 atoms, 24 k-points, bands at 1 k-point, spin-polarised): 53 s on 16 vCPUs (AMD EPYC).", "r²SCAN+U+rVV10 single point with independent-particle optics (22 atoms, 144 k-points, 188 bands, k·p interpolation between the k-points, spin-polarised): 1.8 min on 16 vCPUs (AMD EPYC).", "r²SCAN+U+rVV10 single point with independent-particle optics (22 atoms, 144 k-points, 1 k-point for the optics, 42 empty bands, spin-polarised): 73 s on 16 vCPUs (AMD EPYC).", "Together these used 62 vCPU-minutes."]}}